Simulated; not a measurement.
{"formula": "Ir4PdGa5", "space_group": "P4/mmm", "property": "orbital make-up of the electronic states", "method": {"name": "r²SCAN, with Löwdin's projections of the states", "program": "our DFT code", "known_error": "In our tests on 61 crystals, our DFT code and VASP agreed within 0.05 eV on a centre and 1 point on a share nine times in ten, but another choice of orbitals often changes a share by 10 to 60% of itself, and typically moves a centre by 0.1 eV, or by 0.3 for an early metal's d and 0.7 for a metal's p."}, "notes": ["Our DFT code projects the states on free atoms' orbitals, made orthogonal by Löwdin's method, and our own script averages over energy, so counts and shares are approximate.", "A shell's centre is the mean energy of the middle 80% of its filled states, over all its element's atoms, and its marks are the means around their 10% and 90% points. Its count includes its share of the bonds, so a formally empty shell has one too.", "Energies are from the Fermi level, and states are counted down to −12 eV, or −17 for Ga 4s and Ga 4p. A shell may have gaps between its marks, so its centre is a mean and needn't be a level. Weight in a distant band can pull a mark far out, and the centre too.", "Densities of states are of both spins, and are converged to about 5%, except beside narrow peaks and in dips. Those at the Fermi level are averaged over about 0.1 eV, so beside a steep edge they take in its tail.", "The rest of the states lies in shells that aren't named, such as most elements' outer s, or in no orbital, as between the atoms. Most metals' empty p shells aren't projected on, so their neighbours' counts and shares take in part of that weight.", "These states are calculated without spin–orbit coupling, which would split Ir 5d."], "values": {"filled_shells": {"Ir 5d": {"electrons_per_atom": 8.1, "centre_eV": -3.37, "lower_mark_eV": -6.3, "upper_mark_eV": -1.4}, "Pd 4d": {"electrons_per_atom": 9.3, "centre_eV": -3.81, "lower_mark_eV": -5.8, "upper_mark_eV": -2.1}, "Ga 4s": {"electrons_per_atom": 1.0, "centre_eV": -8.38, "lower_mark_eV": -11.0, "upper_mark_eV": -4.0}, "Ga 4p": {"electrons_per_atom": 2.1, "centre_eV": -5.23, "lower_mark_eV": -9.5, "upper_mark_eV": -1.7}}, "states_at_the_fermi_level_per_eV_per_atom": 0.21, "mean_states_per_eV_per_atom_in_ranges_from_the_fermi_level": {"−1.5 to 0 eV": 0.37, "−0.3 to 0 eV": 0.22, "0 to 0.3 eV": 0.27, "0 to 1.5 eV": 0.39}, "shares_at_the_fermi_level_percent": {"Ir 5d": 44, "Ga 4p": 24, "Ga 4s": 15, "Pd 4d": 6, "the rest": 11}, "states_at_the_fermi_level_per_eV_per_atom_of_its_element": {"Ir 5d": 0.23, "Pd 4d": 0.12, "Ga 4s": 0.063, "Ga 4p": 0.098}}, "structure": {"cell": {"a": 2.93, "c": 16.338}, "sites": [["Ir", "2g", 0, 0, 0.2039], ["Ir", "2g", 0, 0, 0.4019], ["Pd", "1a", 0, 0, 0], ["Ga", "1d", 0.5, 0.5, 0.5], ["Ga", "2h", 0.5, 0.5, 0.1056], ["Ga", "2h", 0.5, 0.5, 0.3033]], "relaxed_in": "r²SCAN", "starting_structure": "a calculated one from the Alexandria database"}, "ground_state": {"method": "r²SCAN", "program": "our DFT code", "energy_above_hull_meV_per_atom": 23, "magnetic_order": "none"}, "notes_on_the_results": {"notes": ["Within 1.5 eV of the Fermi level the density of states, per eV and atom and averaged over about 0.1 eV, is highest (0.72) at the lower end of that range. Within 1.5 eV of the Fermi level it is lowest (0.21) at the Fermi level."]}, "run_times": {"this_property": ["Our DFT code, r²SCAN single point with density of states (10 atoms, 432 k-points, 1,936-point k-mesh for the density of states): 19 s on 16 vCPUs (AMD EPYC)."]}}